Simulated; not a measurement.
{"formula": "Cs2AmO2Cl4", "space_group": "C2/m", "property": "refractive index and optical absorption", "method": {"name": "r²SCAN+rVV10 by independent particles, moved to HSE06's gap, without excitons, local fields, phonons or spin–orbit coupling", "program": "dft", "known_error": "We have no test on magnets, and in our tests on 54 other crystals with direct gaps over 1.2 eV, it missed the refractive index measured below the gap by 3% on average."}, "notes": ["Spin–orbit coupling, which is left out, splits a partly filled f shell, and may change the gap and this spectrum markedly.", "The onsets share the error of HSE06's gap. We have no test on such magnets, and in our tests on four magnetic dioxides of actinides HSE06 missed the measured gap by 0.3 eV on average.", "Coordinates of k are in the reciprocal axes of the conventional cell.", "The remaining notes are on the crystal's structure and ground state.", "Nearly all the compounds of Am from which the hull is built are copies of like elements' compounds, so a missing competing phase is likelier than usual.", "A partly filled 5f shell has several states in r²SCAN, and a calculation can end in one that is up to 0.1 eV per atom above the lowest, with another gap and another ranking of the magnetic orders. In our tests against measurement, r²SCAN bound trivalent americium too weakly, by about 0.8 eV for each Am atom, and tetravalent by 0.4. So it can make americium divalent where it really isn't.", "r²SCAN puts the filled 5f levels of americium too high and the empty ones too low, so the real gap may be much wider than r²SCAN's, as it was by 1.5 to 2 eV in our tests of three dioxides.", "r²SCAN+rVV10 can choose the wrong magnetic order, or give one to a crystal that really has none."], "caution": "Some of these results are doubtful; see the notes after them.", "structure": {"cell": {"a": 11.661, "b": 7.749, "c": 5.702, "beta": 98.42}, "sites": [["Cs", "4i", 0.3385, 0, 0.6877], ["Am", "2a", 0, 0, 0], ["O", "4i", 0.1151, 0, 0.2293], ["Cl", "8j", 0.1016, 0.2538, 0.7923]], "relaxed_in": "r²SCAN+rVV10", "starting_structure": "a guess, made by putting other elements into another crystal's structure, with its cell estimated from like compounds, by learned potentials and a fit to DFT's volumes"}, "values": {"refractive_index_at_long_wavelengths": 1.78, "electronic_permittivity": 3.17, "refractive_index_at_589_nm": 1.84, "refractive_index_at_589_nm_by_polarisation": {"at 39° from c": 1.79, "at 48° from a": 1.84, "along b": 1.89}, "birefringence_at_long_wavelengths": 0.057, "birefringence_at_589_nm": 0.094, "abbe_number": null, "onset_of_direct_absorption_at_1_per_μm_eV": 2.73, "onset_above_band_gap_eV": 0.47, "onset_of_direct_absorption_at_10_per_μm_eV": 4.01, "direct_absorption_at_589_nm_per_μm": 0, "efficiency_of_an_ideal_solar_cell_0.5_μm_thick_by_direct_absorption_percent": 7.6}, "ground_state": {"method": "r²SCAN+rVV10", "program": "dft", "energy_above_hull_meV_per_atom": 1, "magnetic_order": "ferromagnetic", "kind_of_order_is_decided_in_this_method": false}, "notes_on_the_results": {"notes": ["Every transition is moved up by 1.16 eV, which makes the least direct gap 2.25 eV, as in HSE06. That is also its band gap.", "The transition across r²SCAN+rVV10's least direct gap, at the zone-boundary point k = (0, 0, 0.5), is forbidden or nearly so: its Kane energy 2|p|²/m is under 0.01 eV. No transition at that point up to 3.0 eV higher has a mean Kane energy of 1 eV.", "Direct absorption that is under 1 per μm, but can still matter in a thick piece, begins at the least direct gap of 2.25 eV.", "Some polarisation reaches 1 per μm at 2.71 eV, and at 3.58 eV all of them do, a spread of 0.88 eV. The first polarisation lies along b and the last at 30° from c, 90° apart. In between, the strongest absorption falls back to 1.4 per μm, at 3.38 eV.", "Up to 9 eV, the mean ε₂, smoothed by 0.1 eV, has 5 peaks, of which the lowest in energy and the most prominent are 0.62 at 2.9 eV, 1.7 at 5.2 eV, 3.0 at 6.9 eV and 2.6 at 8.4 eV.", "The mean index rises by 0.0769 from 656 to 486 nm, for an Abbe number of 10.9, which doesn't count, since the crystal absorbs at or near those wavelengths.", "Sunlight (AM1.5G) offers 9.7 mA/cm² above the band gap of 2.25 eV, of which a film 500 nm thick on a mirror, with no reflection at its front, absorbs 4.2. With only the radiative loss of a perfect absorber with that gap, a film's efficiency would be 7.6%. That is as uncertain as the absorption near the edge.", "The shift exceeds the gap that it corrects, so the strength of the absorption near the edge is uncertain. Where that absorption is strong, the index is uncertain too, even at long wavelengths. In a magnet one shift for all transitions is crude, and those within an ion's own shell, which colour many such crystals, are missing. With Am, spin–orbit coupling could lower the edge by anything from almost nothing to about 1.2 eV, and no value from this spectrum is corrected for that. If p, d or f levels of Am form a band edge, spin–orbit coupling mixes them, which can brighten a weak or forbidden transition, though not one that parity forbids, and can shrink the spread between polarisations. r²SCAN+rVV10 misplaces the f levels of Am, so the transitions from or to them are unreliable.", "The remaining notes are on the crystal's structure and ground state.", "The ground state's moments on americium are the spins alone, without the orbital moments that spin–orbit coupling brings. The real moments on americium, and their order, may be quite different, or they may vanish.", "The magnetic order is undecided, since the lowest states are too close to rank with confidence.", "The gap depends on the order: in r²SCAN+rVV10 and on the same k-points, another state, with opposed spins and no net moment, has a gap that is 0.12 eV wider."]}, "run_times": {"this_property": ["HSE06 single point with band energies (9 atoms, 36 k-points, bands at 4 k-points, spin-polarised): 2.6 min on 16 vCPUs (Intel Xeon).", "PBEsol+U single point, 2 runs (9 atoms, 12 k-points, spin-polarised): 9 to 10 s each on 4 vCPUs (Intel Xeon).", "PBEsol+U search for the lowest filling of the orbitals (9 atoms, 12 k-points, spin-polarised, light settings): 21 s on 4 vCPUs (Intel Xeon).", "HSE06 single point (9 atoms, 36 k-points, spin-polarised): 1.7 min on 16 vCPUs (Intel Xeon).", "r²SCAN+rVV10 single point with independent-particle optics, 2 runs (9 atoms, 180 k-points, spin-polarised): 59 s (1 k-point for the optics, 27 empty bands) and 11 min (58 empty bands, k·p interpolation between the k-points) on 16 vCPUs (Intel Xeon).", "Together these used 4.3 vCPU-hours."]}}